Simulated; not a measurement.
{"formula": "MgH2", "space_group": "P4_2/mnm", "property": "an insulator's quasiparticle gap, as photoemission measures it", "method": {"name": "G₀W₀, starting from the crystal as relaxed in r²SCAN", "program": "dft", "settings": {"start": "HSE06"}, "as_run": ["G₀W₀ from HSE06, by the DFT code, on the structure that r²SCAN relaxed in the DFT code, with the screening's full dependence on frequency and without spin–orbit coupling or phonons."], "by_quantity": ["band gap, least direct gap: G₀W₀ from HSE06"], "in_general": "One step of many-body perturbation theory corrects a starting functional's band edges for screened exchange and correlation. Excitons, phonons and spin–orbit coupling, which usually lower absorption edges, are left out. Started from r²SCAN it averaged 0.1 eV above 24 simple solids' measured gaps, and started from HSE06 0.3, scattering by 0.2. From r²SCAN, shallow filled d levels left gaps too narrow, by 1.4 eV in CuCl and 0.5 in ZnO, probably partly because our basis is incomplete. The DFT code calculates the quasiparticle levels. Our own scripts extrapolate them in plane waves and k-points, interpolate the corrections onto the crystal's denser bands, and for heavy atoms may estimate spin–orbit coupling from its effect in r²SCAN."}, "notes": ["G₀W₀ from HSE06, by the DFT code, on the structure that r²SCAN relaxed in the DFT code, with the screening's full dependence on frequency and without spin–orbit coupling or phonons."], "caution": "Some of these results are doubtful; see the notes after them.", "values": {"band_gap_by_G₀W₀_from_HSE06_in_eV": 6.54, "least_direct_gap_by_G₀W₀_from_HSE06_in_eV": 7.46, "excess_of_the_least_direct_gap_over_the_band_gap_by_G₀W₀_from_HSE06_in_eV": 0.92}, "structure": {"cell": {"a": 4.484, "c": 2.997}, "sites": [["Mg", "2a", 0, 0, 0], ["H", "4f", 0.3047, 0.3047, 0]], "relaxed_in": "r²SCAN", "starting_structure": "a measured one from the Crystallography Open Database"}, "notes_on_the_results": {"notes": ["Band gap by G₀W₀: 6.54 eV, indirect, from a point near k = (0.14, 0.14, 0) to a point near k = (0.39, 0.39, 0.5). The least direct gap is 7.46 eV, at a point near k = (0.36, 0.36, 0.5). Here k is in the reciprocal axes of the conventional cell.", "In HSE06, G₀W₀'s two edge states lie 4.84 eV apart. With bare exact exchange in place of HSE06's exchange and correlation they would lie 11.6 eV apart, so screening takes back 5.1 eV. The quasiparticles' weights Z are 0.80 at the top and 0.84 at the bottom.", "Convergence: 128 k-points, with the screening and the empty bands cut off at 100 eV, give an unconverged 6.30 eV. Extrapolating the mesh, from 64 and 128 points, changes that by +0.01 eV. Extrapolating the basis, by runs with harder PAW files and cutoffs of up to 400 eV on a coarser mesh, from r²SCAN, and by a remainder that is fitted to higher cutoffs in small cells, changes it by +0.24 eV. An edge lies between the mesh's points, where the correction is interpolated. The numerical error is about ±0.06 eV, mostly from the basis."], "on_the_method": {"caveats": ["An edge lies between the mesh's points, where the correction is interpolated. The numerical error is about ±0.06 eV, mostly from the basis."], "uncertainty_of_the_calculation": {"band gap": "0.06 eV"}}}, "run_times": {"this_calculation": ["G₀W₀@HSE06 quasiparticle energies with their ground state, 2 runs (6 atoms, 149 bands, 100 eV screening cutoff): 45 s (64 k-points) and 4.2 min (128 k-points) on 4 vCPUs.", "G₀W₀@r²SCAN quasiparticle energies with their ground state, 4 runs (6 atoms, 8 k-points): from 9 s (149 bands, 100 eV screening cutoff) to 5.9 min (1,107 bands, 400 eV screening cutoff) on 4 vCPUs, summing to 7.9 min.", "r²SCAN single point with band energies (6 atoms, 144 k-points, bands at 22 k-points): 1 s on 4 vCPUs (AMD EPYC).", "Together these used 51 vCPU-minutes."]}}